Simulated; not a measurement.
{"formula": "La3YO6", "space_group": "R-3", "property": "point defect", "of": {"defect": "Mg on La's site"}, "method": {"name": "r²SCAN supercell at one k-point, searched from several starting structures in PBEsol, relaxed in VASP, given its energies by single points in our DFT code, corrected for its size, and set against HSE06's band edges", "program": "VASP 6.6.1 for the supercells' structures, with our DFT code for their energies, our DFT code for the band edges and the permittivity, and pydefect 0.10.1 for the correction", "known_error": "Twenty-four acceptors' levels were 0.26 eV from measured ones on average, and mostly too deep, and localised holes were up to 0.8 eV too deep; formation energies were 0.5 eV off for Schottky and Frenkel pairs, nearly all in halides, and a like calculation of neutral oxygen vacancies was 0.8 eV off. All those tests but the oxygen vacancies' had VASP's energies for the supercells, and not our DFT code's. The cells weren't relaxed again in our DFT code, which would usually change the energies only slightly. A capture's relaxation and emission peak are more sensitive to that."}, "notes": ["Charges from +3 to −1 were calculated, in a supercell of 60 atoms whose images lie 10.1 Å apart. There, at one mean-value k-point, away from Γ, VASP relaxed 17 defect structures with PBEsol, and then, with r²SCAN, the best at each charge that the defect held. A relaxation stops, often at its first step in the second functional, once it is predicted to gain under 4 meV more in the first or 8 meV in the second, and that gain is counted. One that runs out of steps may have up to 50 meV left. The size correction (after Kumagai and Oba) uses a static permittivity of 14.9 to 16.6 by axis.", "The remaining notes are on the crystal's structure and ground state.", "The gap in r²SCAN is typically 20 to 30% too narrow, by our tests."], "caution": "Some of these results are doubtful; see the notes after them.", "structure": {"cell": {"a": 10.145, "c": 11.787}, "sites": [["La", "18f", 0.0384, 0.2661, 0.2089], ["Y", "3a", 0, 0, 0], ["Y", "3b", 0, 0, 0.5], ["O", "18f", 0.0274, 0.1845, 0.8776], ["O", "18f", 0.0303, 0.2121, 0.4056]], "relaxed_in": "r²SCAN", "starting_structure": "a calculated one from the Alexandria database"}, "values": {"host_band_gap_eV": 5.38, "stable_charges": [2, 1, 0, -1], "transition_levels": [{"charges": "+2/+1", "above_valence_band_eV": null, "below_conduction_band_eV": null}, {"charges": "+1/0", "above_valence_band_eV": 1.02, "below_conduction_band_eV": 4.37}, {"charges": "0/-1", "above_valence_band_eV": 1.15, "below_conduction_band_eV": 4.23, "kind": "hole localised at the defect"}], "formation_energy_with_fermi_level_at_valence_band_top_eV": {"+2": null, "+1": null, "0": 2.92, "-1": 4.07}, "formation_energy_with_fermi_level_in_mid_gap_eV": 1.37, "growth_for_these_energies": {"favours_the_defect": "most", "chemical_potentials_from_elements_at_0_K_eV": {"Mg": -4.85, "La": -7.56}, "in_equilibrium_with": ["O₂ gas at 1000 K and 1 bar", "solid La₂O₃ from the Materials Project", "solid MgO from the Materials Project"]}, "unpaired_electrons": {"+2": null, "+1": null, "0": 1, "-1": 0}, "capture_of_a_carrier": {"charge_before": 0, "captures": "electron", "zero_phonon_line_eV": 4.23, "relaxation_energy_eV": 1.34, "mean_phonon_energy_meV": 51, "huang_rhys_factor": 26.1, "classical_barrier_to_nonradiative_capture_eV": 1.56, "emission_peak_if_radiative_eV": 2.89, "emission_width_at_300_K_eV": 0.71}}, "ground_state": {"method": "r²SCAN", "program": "our DFT code", "energy_above_hull_meV_per_atom": 4, "magnetic_order": "none"}, "notes_on_the_results": {"notes": ["Aligned by the mean electrostatic potential, HSE06's valence-band top lies 0.69 eV below r²SCAN's, and its conduction-band bottom 0.36 eV above r²SCAN's, whose gap is 4.34 eV with the supercell's settings. Unless it is said below, a deep level stays put while those edges move, so its depth changes by that edge's shift.", "The formation energies and levels are from single points in our DFT code with r²SCAN, at the same k-point, on the structures that VASP relaxed: the perfect cell's and the defect's at charges of +3, +2, +1, 0 and −1, and also as the trapped hole distorts it. The elements' energies are our DFT code's too, as the chemical potentials are. The structures, the spins, the orbitals that decide which states count and the relaxation that follows a capture are VASP's. So are r²SCAN's own gap and band edges above, and the energy by which the perfect crystal traps a carrier, which therefore compares only roughly with the energies here.", "At the level (0/−1) the hole is localised on a pair of O that were 3.03 Å apart. Its energy is taken from the orbital that it empties, in the distorted cell with that orbital filled, since r²SCAN would spread it out, and moves with the valence-band top from r²SCAN to HSE06.", "At a charge of −1, it has 3 O at 1.97 to 2.03 Å, where La had 6 O at 2.37 to 2.52 Å (of which 3 O are now 2.91 to 3.34 Å away), and lies 0.6 Å off the site. At a charge of +1, it has 4 O at 1.98 to 2.05 Å, where La had 6 O at 2.37 to 2.52 Å (of which 2 O are now 2.83 to 3.00 Å away), and lies 0.6 Å off the site, and one O atom has moved 1.6 Å off its site, and two O have formed a bond of 1.52 Å. At a charge of +2, with one unpaired electron and 83% of the atoms' spin on three O, it has 5 O at 2.03 to 2.65 Å, where La had 6 O at 2.37 to 2.52 Å (of which 1 O is now 2.91 Å away), and lies 0.7 Å off the site, and one O atom has moved 1.8 Å off its site, and two O have formed a bond of 1.42 Å. At a charge of 0 the defect has the localised hole. It is shared by two O, which close from 3.03 to 2.47 Å and hold 42% of its orbital each.", "These energies put the crystal 4 meV per atom above its competing phases of other formulas, which is within the functional's error, so it is taken as level with them, which narrows the chemical potentials' range or fixes them.", "At a charge of 0 the defect can capture an electron from the conduction-band bottom, which frees 4.23 eV. The atoms then move, by 4.0 amu^½ Å in mass-weighted distance, and give 1.34 eV to phonons, so the emission peaks at 2.89 eV. Of that relaxation, 0.37 eV is the correction for the cell's size, mostly for the ions' polarisation beyond it. The motion and its forces are only those within the cell. By the forces that set off that motion, the phonons' mean energy is 51 meV, and so the Huang–Rhys factor is 26. That makes the band 0.62 eV wide at half its height in the cold, and 0.71 eV at 300 K. The two states' parabolas cross 1.6 eV up, which is the classical barrier to capture without light. Any error in HSE06's gap passes into these energies. Stiff modes rule the phonons' mean energy, so the Huang–Rhys factor is a lower bound. In our tests in GaN, this method's emission peaks were 0.15 to 0.9 eV too low.", "Much of the conduction-band bottom lies on La, whose 4f levels r²SCAN misplaces, so the defect's levels are less sure than usual.", "By this method a hole also traps itself in the perfect crystal, by 0.47 eV, so no more than the rest of its depth binds it to the defect.", "O₂ is taken as no richer than at 1000 K and 1 bar, and all else is at 0 K. With the Fermi level less than 1.32 eV below the conduction-band bottom its energy is below zero, so it would form until it had pushed the Fermi level back.", "The charges +1 and 0 are stable by 0.07 eV at most, which is within this method's error, so they may not all be stable. This Mg has no valence electron left to give once the defect's charge is −1, so at +1 the further holes are on the host's atoms. Only the nearest neighbours are listed, so longer bonds may be left out. HSE06 often makes so wide a gap too narrow, by a few tenths of an eV or, in the widest, by over 2 eV, so levels may lie further from one edge or both than is given, and one just inside the true gap may be missed. The edges' error also passes into the formation energies of charged states, and of those with a shallow or localised carrier.", "With two or more holes, this defect may have a lower structure than the search found, since two O atoms can then bond, and not every pair was tried. So the values that this is likeliest to change aren't given, and the others are for the structures that were found.", "The remaining notes are on the crystal's structure and ground state.", "Learned potentials relaxed some other structures of this formula and put them higher, and DFT didn't calculate them, so one may still be lower."]}, "run_times": {"this_property": ["Our DFT code, r²SCAN single point, 8 runs: from 11 s (20 atoms, 32 k-points) to 56 s (60 atoms, 1 k-point) on 4 vCPUs (Intel Xeon), summing to 4.4 min.", "Our DFT code, HSE06 single point with band energies (20 atoms, 3×3×3 k-mesh, bands at 1 k-point): 72 s on 16 vCPUs (AMD EPYC).", "Our DFT code, r²SCAN single point with band energies (20 atoms, 54 k-points, bands at 4 k-points): 6 s on 16 vCPUs (AMD EPYC).", "Our DFT code, r²SCAN single point with band energies (20 atoms, 54 k-points, bands at 13 k-points): 36 s on 4 vCPUs (Intel Xeon).", "Our DFT code, r²SCAN DFPT Γ-point phonons, permittivity and Born charges with their ground state (20 atoms, 32 k-points, further k-points of its own for the field's response): 32 s on 16 vCPUs (AMD EPYC).", "pydefect, finite-size charge corrections, 33 runs: 2 to 3 s each on 4 vCPUs (AMD EPYC), summing to 80 s.", "Its runs, timed or not, include those on the perfect crystal, and any on an element, but not those behind its hull of competing phases."]}}